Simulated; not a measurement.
{"formula": "Y2CBi", "space_group": "R-3m", "property": "electric field gradients and quadrupole couplings", "method": {"name": "r²SCAN", "program": "dft", "known_error": "In our tests on 74 crystals, 83 quadrupole couplings of various elements lay typically 10% from the measured ones, and within 25% four times in five, though small ones can be far off."}, "notes": ["The gradients are for atoms at rest. Vzz is the tensor's principal value of largest size. A coupling is the size of eQVzz/h, for the isotope's tabulated quadrupole moment Q (Stone, IAEA, INDC(NDS)-0833, 2021, and for Bi arXiv:2503.19488). The gradients are calculated with harder PAW data than usual, which can change the gradients at elements other than Bi by about a tenth.", "Spin–orbit coupling is left out, which can move the gradients at and beside Bi. In our tests it moved some heavy elements' by next to nothing, and Bi's in Bi₂Se₃ by over half."], "caution": "Some of these results are doubtful; see the notes after them.", "values": {"sites": {"Y": {"Vzz_1e21_V_per_m2": 1.51, "asymmetry": 0.0}, "C": {"Vzz_1e21_V_per_m2": 0.38, "asymmetry": 0.0}, "Bi": {"Vzz_1e21_V_per_m2": -79.3, "asymmetry": 0.0, "Vzz_axis": "along c", "isotope": "209Bi", "quadrupole_coupling_size_MHz": 809, "highest_NQR_line_MHz": 135}}}, "structure": {"cell": {"a": 3.697, "c": 23.132}, "sites": [["Y", "6c", 0, 0, 0.2764], ["C", "3a", 0, 0, 0], ["Bi", "3b", 0, 0, 0.5]], "relaxed_in": "r²SCAN", "starting_structure": "a calculated one from the Alexandria database"}, "ground_state": {"method": "r²SCAN", "program": "dft", "energy_above_hull_meV_per_atom": 67, "magnetic_order": "none"}, "notes_on_the_results": {"notes": ["By Löwdin's projections, Bi's p orbital along the axis of Vzz holds 1.42 electrons, and the two across it 1.09 each on average. These counts move charge from anions to cations, so they compare only between sites with like neighbours, and to about 0.03 electron. In our tests such counts followed large changes of a gradient, but not always those of about 10%.", "At Y and C, a coarser mesh of k-points may change the gradient by up to a quarter, or by 0.04 × 10²¹ V/m² where it is small."]}, "run_times": {"this_property": ["r²SCAN single point with electric field gradients, 2 runs (4 atoms, 800 eV cutoff): 16 s (5,324 k-points) and 29 s (10,800 k-points) on 16 vCPUs (AMD EPYC).", "r²SCAN single point (4 atoms, 2,700 k-points): 21 s on 4 vCPUs (AMD EPYC).", "Together these used 13 vCPU-minutes."]}}